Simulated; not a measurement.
{"formula": "AcFe2RhO6(O2)", "space_group": "P2/m", "property": "effective masses", "method": {"name": "r²SCAN+U without spin–orbit coupling or phonons, as the bare bands' conductivity masses, averaged over each edge's carriers at 300 K", "program": "The DFT code and BoltzTraP2 26.3.1", "known_error": "Our tests don't cover masses that fail their checks, or that are from a gap under 0.1 eV."}, "notes": ["Values are capped at 50 mₑ. A heavier mass is only rough, and the interpolation's noise can make it far too light.", "These masses can depend strongly on the U, and with the same U two codes differed by a quarter in one of our tests. Real carriers in such a crystal may hop as small polarons, which are left out.", "The remaining notes are on the crystal's structure and ground state.", "The magnetic orders were compared without spin–orbit coupling, which is strong on Rh, and can change which is lowest.", "r²SCAN+U can choose the wrong magnetic order, or give one to a crystal that really has none."], "caution": "Some of these results are doubtful; see the notes after them.", "structure": {"cell": {"a": 4.553, "b": 7.01, "c": 5.168, "beta": 104.2}, "sites": [["Fe", "2i", 0, 0.2903, 0], ["Rh", "1g", 0.5, 0, 0.5], ["Ac", "1h", 0.5, 0.5, 0.5], ["O", "2m", 0.1166, 0, 0.6095], ["O", "2n", 0.108, 0.5, 0.7938], ["O", "4o", 0.3444, 0.1996, 0.237]], "relaxed_in": "r²SCAN+U (U = 2.5 eV on Fe)", "starting_structure": "a calculated one from the Alexandria database"}, "values": {"electron_mass_mₑ": null, "hole_mass_mₑ": null}, "ground_state": {"method": "r²SCAN+U", "program": "dft", "energy_above_hull_meV_per_atom": 185, "magnetic_order": "antiferromagnetic"}, "notes_on_the_results": {"notes": ["Carrier masses, by BoltzTraP2 on the DFT code's bands in r²SCAN+U without spin–orbit coupling, whose gap is 0.09 eV. They are averaged over the carriers in all of a band edge's valleys at 300 K, with one relaxation time. The figures in these notes are only a guide, and aren't given as values.", "Electrons: 0.14 mₑ at 2° from a, 7.53 at 2° from the normal to the ab plane and over 62 along b, with a harmonic mean of 0.41. Their density-of-states mass, with all bands and valleys, is 1.93 mₑ. At the edge's own wavevector, the next band of its spin lies 0.50 eV higher. Among the states within 0.1 eV of the edge, that vertical distance falls to about 0.26 eV.", "Holes: 0.51 mₑ at 2° from a, 3.16 at 2° from the normal to the ab plane and over 130 along b, with a harmonic mean of 1.31. Their density-of-states mass, with all bands and valleys, is 4.44 mₑ. At the edge's own wavevector, the next band of its spin lies 0.38 eV lower. Among the states within 0.1 eV of the edge, that vertical distance falls to about 0.08 eV.", "The magnetic cell is twice as large as the crystal's primitive cell. That folds the bands, so the next band can be the same one, brought from another wavevector.", "With a gap under 0.1 eV the masses are unsure, since a slight error in the levels could close it, or change a light mass greatly.", "The remaining notes are on the crystal's structure and ground state.", "The crystal's relaxation began in space group P-1 with 12 atoms in the primitive cell, and ended within 0.03 Å of the higher symmetry of space group P2/m.", "The crystal has moments on Rh, which has no U, and in our tests on such compounds so narrow a gap in r²SCAN+U was typically a seventh of HSE06's."]}, "run_times": {"this_property": ["r²SCAN+U single point with band energies, 5 runs (24 atoms, 288 k-points, spin-polarised): from 85 s (bands at 99 k-points) to 12 min (bands at 280 k-points) on 16 vCPUs, summing to 29 min.", "BoltzTraP2, band interpolation and Boltzmann transport (24 atoms, 10 bands, 613 irreducible k-points): 8 s on 4 vCPUs (Intel Xeon).", "Together these used 7.7 vCPU-hours."]}}